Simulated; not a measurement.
{"formula": "Cs2Rb2V2O7", "space_group": "C2/m", "property": "electric field gradients and quadrupole couplings", "method": {"name": "r²SCAN", "program": "dft", "known_error": "In our tests on 74 crystals, 83 quadrupole couplings of various elements lay typically 10% from the measured ones, and within 25% four times in five, though small ones can be far off."}, "notes": ["The gradients are for atoms at rest. Vzz is the tensor's principal value of largest size. A coupling is the size of eQVzz/h, for the isotope's tabulated quadrupole moment Q (Stone, IAEA, INDC(NDS)-0833, 2021). A site's number counts its element's sites in the structure's order.", "The remaining notes are on the crystal's structure and ground state.", "In a chromate or an alkali metal's vanadate, the gap in r²SCAN can be too wide, as four were by 15 to 23% in our tests."], "caution": "Some of these results are doubtful; see the notes after them.", "structure": {"cell": {"a": 10.864, "b": 6.494, "c": 7.719, "beta": 103.21}, "sites": [["Cs", "4i", 0.3263, 0, 0.2964], ["Rb", "2a", 0, 0, 0], ["Rb", "2c", 0, 0, 0.5], ["V", "4i", 0.3703, 0, 0.8033], ["O", "2b", 0, 0.5, 0], ["O", "4i", 0.2272, 0, 0.8525], ["O", "8j", 0.1114, 0.2876, 0.3139]], "relaxed_in": "r²SCAN", "starting_structure": "a calculated one from the Open Quantum Materials Database"}, "values": {"sites": {"Cs": {"Vzz_1e21_V_per_m2": -5.57, "asymmetry": 0.46, "isotope": "133Cs", "quadrupole_coupling_size_MHz": 0.462, "highest_NQR_line_MHz": 0.097}, "Rb1": {"Vzz_1e21_V_per_m2": 1.98, "asymmetry": 0.99, "isotope": "87Rb", "quadrupole_coupling_size_MHz": 6.4, "highest_NQR_line_MHz": 3.69}, "Rb2": {"Vzz_1e21_V_per_m2": 6.59, "asymmetry": 0.59, "isotope": "87Rb", "quadrupole_coupling_size_MHz": 21.3, "highest_NQR_line_MHz": 11.2}, "V": {"Vzz_1e21_V_per_m2": 4.02, "asymmetry": 0.29, "Vzz_axis": "at 66° to its shortest bond (to O)", "isotope": "51V", "quadrupole_coupling_size_MHz": 5.05, "highest_NQR_line_MHz": 1.07}, "O1": {"Vzz_1e21_V_per_m2": 4.58, "asymmetry": 0.08, "isotope": "17O", "quadrupole_coupling_size_MHz": 2.83, "highest_NQR_line_MHz": 0.849}, "O2": {"Vzz_1e21_V_per_m2": -1.99, "asymmetry": 0.87, "isotope": "17O", "quadrupole_coupling_size_MHz": 1.23, "highest_NQR_line_MHz": 0.332}, "O3": {"Vzz_1e21_V_per_m2": -2.16, "asymmetry": 0.88, "isotope": "17O", "quadrupole_coupling_size_MHz": 1.34, "highest_NQR_line_MHz": 0.361}}}, "ground_state": {"method": "r²SCAN", "program": "dft", "energy_above_hull_meV_per_atom": 0, "magnetic_order": "none"}, "notes_on_the_results": {"notes": ["By Löwdin's projections, V's d orbitals hold 3.32 electrons, and dxy + dx²−y² − (dxz + dyz)/2 − dz² is +0.16, with z along the axis of Vzz. These counts move charge from anions to cations, so they compare only between sites with like neighbours, and to about 0.03 electron. A positive imbalance makes Vzz more positive, but uneven p orbitals, which aren't counted, often outweigh it.", "Where the asymmetry is near 1, Vzz's sign and axis say little."]}, "run_times": {"this_property": ["r²SCAN single point with electric field gradients (13 atoms, 144 k-points): 31 s on 4 vCPUs (Intel Xeon).", "r²SCAN single point (13 atoms, 144 k-points): 34 s on 4 vCPUs (Intel Xeon).", "Together these used 4.3 vCPU-minutes."]}}